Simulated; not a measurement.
{"formula": "Mg3CrN4", "space_group": "Pmn2_1", "property": "effective masses", "method": {"name": "r²SCAN without spin–orbit coupling or phonons, as the bare bands' conductivity masses, averaged over each edge's carriers at 300 K", "program": "The DFT code and BoltzTraP2 26.3.1"}, "notes": ["A carrier's mass is the harmonic mean over directions.", "The distance to the next band is the least at one k-point, among the states within 0.1 eV of the edge.", "Coordinates of k are in the reciprocal axes of the conventional cell.", "The remaining notes are on the crystal's structure and ground state.", "The gap in r²SCAN is typically 20 to 30% too narrow, by our tests."], "caution": "Some of these results are doubtful; see the notes after them.", "structure": {"cell": {"a": 6.556, "b": 5.678, "c": 5.147}, "sites": [["Mg", "2a", 0, 0.1525, 0], ["Mg", "4b", 0.247, 0.3282, 0.4983], ["Cr", "2a", 0, 0.8259, 0.4885], ["N", "2a", 0, 0.1176, 0.5916], ["N", "2a", 0, 0.8214, 0.1561], ["N", "4b", 0.2215, 0.6821, 0.5934]], "relaxed_in": "r²SCAN", "starting_structure": "a calculated one from the Alexandria database"}, "values": {"electron_mass_mₑ": 3.2, "electron_masses_by_direction_mₑ": {"along a": 2.3, "along c": 2.3, "along b": 13}, "electron_density_of_states_mass_mₑ": 6.5, "effective_density_of_conduction_states_at_300_K_per_cm3": 4.1e+20, "conduction_bottom_at": "zone-boundary point k = (0.5, 0.5, 0.5)", "distance_to_the_next_conduction_band_eV": 0.0, "hole_mass_mₑ": 1.8, "hole_masses_by_direction_mₑ": {"along a": 1.5, "along c": 1.9, "along b": 2.1}, "hole_density_of_states_mass_mₑ": 2.7, "effective_density_of_valence_states_at_300_K_per_cm3": 1.1e+20, "valence_top_at": "zone-boundary point k = (0, 0.5, 0)", "distance_to_the_next_valence_band_eV": 0.08}, "ground_state": {"method": "r²SCAN", "program": "dft", "energy_above_hull_meV_per_atom": 0, "magnetic_order": "none"}, "notes_on_the_results": {"notes": ["Two bands meet at the conduction bottom."], "on_the_method": {"known_error": "We have no test on bands as narrow as its electrons', whose masses depend strongly on the functional, and whose real carriers often hop as small polarons."}}, "run_times": {"this_property": ["r²SCAN single point with band energies (16 atoms, 48 k-points, bands at 63 k-points): 24 s on 4 vCPUs (AMD EPYC).", "r²SCAN single point with band energies, 5 runs (16 atoms, 48 k-points): from 11 s (bands at 128 k-points) to 22 s (bands at 320 k-points) on 16 vCPUs (AMD EPYC), summing to 79 s.", "BoltzTraP2, band interpolation and Boltzmann transport (16 atoms, 8 bands, 685 irreducible k-points): 38 s on 4 vCPUs (AMD EPYC).", "Together these used 25 vCPU-minutes."]}}